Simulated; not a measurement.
{"formula": "Mg2Cu3In3", "space_group": "P6_3/mcm", "property": "electric field gradients and quadrupole couplings", "method": {"name": "r²SCAN", "program": "dft", "known_error": "In our tests on 74 crystals, 83 quadrupole couplings of various elements lay typically 10% from the measured ones, and within 25% four times in five, though small ones can be far off."}, "notes": ["The gradients are for atoms at rest. Vzz is the tensor's principal value of largest size. A coupling is the size of eQVzz/h, for the isotope's tabulated quadrupole moment Q (Stone, IAEA, INDC(NDS)-0833, 2021).", "Spin–orbit coupling is left out, which can move the gradients at and beside In. In our tests it moved some heavy elements' by next to nothing, and Bi's in Bi₂Se₃ by over half."], "caution": "Some of these results are doubtful; see the notes after them.", "values": {"sites": {"Mg": {"Vzz_1e21_V_per_m2": -0.37, "asymmetry": 0.0, "isotope": "25Mg", "quadrupole_coupling_size_MHz": 1.76, "highest_NQR_line_MHz": 0.529}, "Cu": {"Vzz_1e21_V_per_m2": 1.77, "asymmetry": 0.02, "Vzz_axis": "along c", "isotope": "63Cu", "quadrupole_coupling_size_MHz": 9.42, "highest_NQR_line_MHz": 4.71}, "In": {"Vzz_1e21_V_per_m2": -13.4, "asymmetry": 0.89, "isotope": "115In", "quadrupole_coupling_size_MHz": 250, "highest_NQR_line_MHz": 38.8}}}, "structure": {"cell": {"a": 7.696, "c": 5.771}, "sites": [["Mg", "4d", "1/3", "2/3", 0], ["Cu", "6g", 0.3795, 0, 0.25], ["In", "6g", 0.7278, 0, 0.25]], "relaxed_in": "r²SCAN", "starting_structure": "a calculated one from the Alexandria database"}, "ground_state": {"method": "r²SCAN", "program": "dft", "energy_above_hull_meV_per_atom": 88, "magnetic_order": "none"}, "notes_on_the_results": {"notes": ["By Löwdin's projections, Cu's d orbitals hold 9.79 electrons, and dxy + dx²−y² − (dxz + dyz)/2 − dz² is −0.03, with z along the axis of Vzz. These counts move charge from anions to cations, so they compare only between sites with like neighbours, and to about 0.03 electron. A positive imbalance makes Vzz more positive, but uneven p orbitals, which aren't counted, often outweigh it.", "At Mg and In, a coarser mesh of k-points may change the gradient by up to a quarter, or by 0.04 × 10²¹ V/m² where it is small.", "Where the asymmetry is near 1, Vzz's sign and axis say little."]}, "run_times": {"this_property": ["r²SCAN single point with electric field gradients (16 atoms, 891 k-points): 26 s on 16 vCPUs (Intel Xeon).", "r²SCAN single point with electric field gradients (16 atoms, 441 k-points): 59 s on 4 vCPUs (Intel Xeon).", "r²SCAN single point (16 atoms, 441 k-points): 72 s on 4 vCPUs (Intel Xeon).", "Together these used 16 vCPU-minutes."]}}